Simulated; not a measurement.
{"formula": "Na2SrCl4", "space_group": "Cmcm", "property": "Bader charges", "method": {"name": "r²SCAN+rVV10, with Bader's analysis of the density", "program": "our DFT code", "known_error": "In our tests on over 100 crystals, our DFT code's and VASP's mean charges of an element differed by 0.01 e in the median, and by about 0.3 e at most, in perchlorates, where our DFT code's match a calculation with all the electrons."}, "notes": ["A Bader charge is not an oxidation state: in a salt it's usually smaller, and in an alloy it also counts how the atoms share the space.", "Our own script averages the atoms' charges, and gives any maximum of the density on a bond between two like atoms of a non-metal or metalloid to those atoms.", "The remaining notes are on the crystal's structure and ground state.", "The gap of a halide in r²SCAN+rVV10 is typically 25 to 35% too narrow, by our tests."], "caution": "The crystal's structure or ground state is in some doubt; see the notes after the results.", "values": {"mean_charges_e": {"Na": 0.88, "Sr": 1.64, "Cl": -0.85}, "mean_basin_volumes_Å3": {"Na": 8.9, "Sr": 18.9, "Cl": 33.3}}, "structure": {"cell": {"a": 3.988, "b": 12.873, "c": 13.218}, "sites": [["Na", "8f", 0, 0.3701, 0.0631], ["Sr", "4c", 0, 0.1159, 0.25], ["Cl", "4a", 0, 0, 0], ["Cl", "4c", 0, 0.4551, 0.25], ["Cl", "8f", 0, 0.2771, 0.6207]], "relaxed_in": "r²SCAN+rVV10", "starting_structure": "a calculated one from the Alexandria database"}, "ground_state": {"method": "r²SCAN+rVV10", "program": "our DFT code", "energy_above_hull_meV_per_atom": 29, "magnetic_order": "none"}, "notes_on_the_results": {"notes": ["The remaining notes are on the crystal's structure and ground state.", "Learned potentials relaxed some other structures of this formula and put them higher, and DFT didn't calculate them, so one may still be lower."]}, "run_times": {"this_property": ["Our DFT code, r²SCAN+rVV10 single point with Bader charges (14 atoms, 180 k-points): 12 s on 16 vCPUs (Intel Xeon)."]}}